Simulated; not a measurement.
{"material": "Rh(111) on ReO₃(110) (rhenium trioxide structure)", "family": "metal films on metallic oxides", "design": {"metal": "Rh(111)", "substrate": "ReO3(110)"}, "interface": "Rh(111) on ReO₃(110) (rhenium trioxide structure)", "metal_structure": "fcc", "model": "A clean film on a clean face, at 0 K. It is strained to a common cell with at least six of its atoms to a layer, and never to a smaller one or a multiple of that, even where the two lattices match, so it usually meets the face at many different sites. The work of adhesion is the work to part them, or twice the metal's surface energy if that is less. The contact angle follows from it by the Young–Dupré equation.", "method": "r²SCAN+rVV10 with PAW at 450 eV, in the DFT code. The learned potential PET-MAD searched for the face's reconstruction and the film's placing, and DFT relaxed the lowest that it found, with the ceramic's lower half held and the film's outer layers rigid. There is no dipole correction. The ceramic's surface energy is that of the lowest reconstruction that PET-MAD found in short searches of the face's smallest cell and of larger ones, by r²SCAN+rVV10, with its own PAW datasets and a smooth cutoff centred on 540 eV. It was relaxed on the slab's top, and the underside's share was taken off, so that the value is for a slab with it on both faces. A longer search might lower it. Each material's crystal, the ceramic's surface energy, the metal's and an insulator's band edges were calculated once beforehand, and aren't among this design's timed runs. The crystals and edges are from the DFT code, and a surface energy whose method isn't given above is from the DFT code.", "check_against_measurements": {"summary": "No measurement of wetting was found for these crystals, so the values are unchecked. On insulating oxides and halides, the same method's changes were 0.73 J/m² off, against 0.84 for predicting none.", "properties": {}}, "known_limit": "There is no Hubbard U, and no spin unless the metal is a magnet, so the oxide's metal ions at the cut face may be poorly described.", "warnings": ["This face is polar, so half of its outermost plane was moved to the slab's other side. A real one may be compensated otherwise."], "caution": "Some of these results are doubtful; see the notes after them.", "work_of_adhesion_J_per_m2": null, "work_to_part_J_per_m2": null, "work_to_part_before_sides_relax_J_per_m2": null, "work_to_part_by_PET_MAD_J_per_m2": null, "given_back_as_sides_relax_J_per_m2": null, "contact_angle_degrees": null, "metal_surface_energy_J_per_m2": 2.67, "ceramic_surface_energy_mean_of_both_faces_J_per_m2": 0.85, "first_layer_above_highest_ceramic_atom_angstrom": 1.72, "first_layer_to_nearest_ceramic_atom": {"Rh–O": {"least_angstrom": 1.95, "mean_angstrom": 2.63, "film_atoms": 16, "film_atoms_near_the_least": 7, "near_means_within_angstrom": 0.35}, "Rh–Re": {"least_angstrom": 3.62, "mean_angstrom": 4.02, "film_atoms": 16, "film_atoms_near_the_least": 7, "near_means_within_angstrom": 0.35}}, "in_the_top_angstrom_of_a_cell_of_the_bare_face": "1 O, for the reconstruction under the film", "area_angstrom2": 98.9, "film_principal_strains": [0.0077, -0.0126], "angle_as_laid_between_film_shortest_in_plane_bond_and_face_shortest_repeat_degrees": 29.5, "k_mesh": [5, 2, 1], "crystals": ["ReO₃ is indexed in Pm-3m, with a = 3.740 Å, as DFT relaxed it. It started from the Crystallography Open Database's entry 1010031, which PET-MAD relaxed first."], "structure_relaxed_by_PET_MAD": {"cell_angstrom": [[-5.29, 0.0, 0.0], [0.0, -18.702, 0.0], [0.0, 0.0, 30.666]], "elements": ["O", "O", "O", "O", "O", "Re", "Re", "Re", "Re", "Re", "O", "O", "O", "O", "O", "O", "O", "O", "O", "O", "O", "O", "O", "O", "O", "Re", "Re", "Re", "Re", "Re", "O", "O", "O", "O", "O", "O", "O", "O", "O", "O", "O", "O", "O", "O", "O", "Re", "Re", "Re", "Re", "Re", "O", "O", "O", "O", "O", "O", "O", "O", "O", "O", "O", "O", "O", "O", "O", "Re", "Re", "Re", "Re", "Re", "O", "O", "O", "O", "O", "O", "O", "O", "O", "O", "Rh", "Rh", "Rh", "Rh", "Rh", "Rh", "Rh", "Rh", "Rh", "Rh", "Rh", "Rh", "Rh", "Rh", "Rh", "Rh", "Rh", "Rh", "Rh", "Rh", "Rh", "Rh", "Rh", "Rh", "Rh", "Rh", "Rh", "Rh", "Rh", "Rh", "Rh", "Rh", "Rh", "Rh", "Rh", "Rh", "Rh", "Rh", "Rh", "Rh", "Rh", "Rh", "Rh", "Rh", "Rh", "Rh", "Rh", "Rh", "Rh", "Rh", "Rh", "Rh", "Rh", "Rh", "Rh", "Rh", "Rh", "Rh", "Rh", "Rh", "Rh", "Rh", "Rh", "Rh"], "positions_angstrom": [[-0.023, -14.96, 5.5], [-0.023, -11.22, 5.5], [-0.023, -7.48, 5.5], [-0.023, -3.739, 5.5], [-0.023, -18.7, 5.5], [-5.28, -14.964, 7.196], [-5.28, -11.224, 7.196], [-5.28, -7.484, 7.196], [-5.28, -3.743, 7.196], [-5.28, -0.003, 7.196], [-5.279, -13.092, 7.261], [-5.279, -9.351, 7.261], [-5.279, -5.611, 7.261], [-5.279, -1.871, 7.261], [-5.279, -16.832, 7.261], [-3.839, -14.961, 8.269], [-3.839, -11.221, 8.269], [-3.839, -7.48, 8.269], [-3.839, -3.74, 8.269], [-3.839, -18.701, 8.269], [-1.383, -14.961, 8.324], [-1.383, -11.221, 8.324], [-1.383, -7.48, 8.324], [-1.383, -3.74, 8.324], [-1.383, -18.701, 8.324], [-2.642, -14.961, 9.772], [-2.642, -11.221, 9.772], [-2.642, -7.48, 9.772], [-2.642, -3.74, 9.772], [-2.642, -18.701, 9.772], [-2.646, -13.091, 9.753], [-2.646, -9.35, 9.753], [-2.646, -5.61, 9.753], [-2.646, -1.87, 9.753], [-2.646, -16.831, 9.753], [-1.322, -14.961, 11.059], [-1.322, -11.221, 11.059], [-1.322, -7.481, 11.059], [-1.322, -3.74, 11.059], [-1.322, 0.0, 11.059], [-3.967, -14.961, 11.059], [-3.967, -11.221, 11.059], [-3.967, -7.481, 11.059], [-3.967, -3.74, 11.059], [-3.967, 0.0, 11.059], [-0.006, -14.964, 12.36], [-0.005, -11.222, 12.36], [-0.002, -7.482, 12.362], [0.007, -3.743, 12.357], [0.002, -0.001, 12.361], [-5.288, -13.094, 12.402], [-5.3, -9.35, 12.4], [-5.28, -5.615, 12.396], [-5.274, -1.87, 12.403], [-5.302, -16.836, 12.394], [-4.008, -14.981, 13.784], [-4.012, -11.214, 13.789], [-4.045, -7.51, 13.844], [-4.048, -3.754, 13.829], [-4.044, -18.661, 13.847], [-1.273, -14.968, 13.806], [-1.273, -11.221, 13.806], [-1.282, -7.451, 13.812], [-1.307, -3.746, 13.755], [-1.278, -18.733, 13.805], [-2.679, -14.965, 14.969], [-2.675, -11.218, 14.969], [-2.651, -7.481, 14.978], [-2.615, -3.74, 14.959], [-2.637, -18.704, 14.973], [-2.625, -13.093, 15.002], [-2.608, -9.345, 15.009], [-2.68, -5.613, 15.015], [-2.692, -1.869, 14.982], [-2.6, -16.842, 15.022], [-3.248, -14.987, 16.654], [-3.206, -11.205, 16.669], [-2.696, -7.478, 16.798], [-2.023, -3.718, 16.634], [-2.545, -0.048, 16.791], [-4.632, -13.032, 18.681], [-3.294, -29.401, 18.604], [-4.646, -17.708, 18.679], [-3.298, -15.366, 18.602], [-7.239, -13.028, 18.687], [-5.938, -29.409, 18.671], [-4.609, -22.389, 18.663], [-3.3, -20.021, 18.62], [-7.279, -17.706, 18.59], [-5.938, -15.366, 18.667], [-4.636, -27.057, 18.667], [-3.276, -24.729, 18.623], [-7.248, -22.384, 18.606], [-5.916, -20.041, 18.676], [-7.253, -27.058, 18.593], [-5.905, -24.723, 18.682], [-5.939, -13.824, 20.823], [-4.615, -30.185, 20.819], [-5.947, -18.495, 20.82], [-4.607, -16.155, 20.806], [-3.292, -13.839, 20.829], [-7.264, -30.189, 20.826], [-5.942, -23.167, 20.812], [-4.597, -20.826, 20.786], [-3.297, -18.503, 20.829], [-7.267, -16.192, 20.761], [-5.96, -27.831, 20.77], [-4.61, -25.514, 20.826], [-3.287, -23.199, 20.777], [-7.258, -20.859, 20.808], [-3.3, -27.883, 20.785], [-7.261, -25.522, 20.829], [-7.261, -14.618, 22.979], [-5.939, -12.28, 22.979], [-7.261, -19.293, 22.979], [-5.939, -16.956, 22.979], [-4.616, -14.618, 22.979], [-3.294, -12.28, 22.979], [-7.261, -23.969, 22.979], [-5.939, -21.631, 22.979], [-4.616, -19.293, 22.979], [-3.294, -16.956, 22.979], [-7.261, -28.644, 22.979], [-5.939, -26.306, 22.979], [-4.616, -23.969, 22.979], [-3.294, -21.631, 22.979], [-4.616, -28.644, 22.979], [-3.294, -26.306, 22.979], [-4.616, -13.059, 25.166], [-3.294, -29.423, 25.166], [-4.616, -17.735, 25.166], [-3.294, -15.397, 25.166], [-7.261, -13.059, 25.166], [-5.939, -29.423, 25.166], [-4.616, -22.41, 25.166], [-3.294, -20.072, 25.166], [-7.261, -17.735, 25.166], [-5.939, -15.397, 25.166], [-4.616, -27.086, 25.166], [-3.294, -24.748, 25.166], [-7.261, -22.41, 25.166], [-5.939, -20.072, 25.166], [-7.261, -27.086, 25.166], [-5.939, -24.748, 25.166]]}, "structure_relaxed_by_DFT": {"cell_angstrom": [[-5.29, 0.0, 0.0], [0.0, -18.702, 0.0], [0.0, 0.0, 30.666]], "elements": ["O", "O", "O", "O", "O", "Re", "Re", "Re", "Re", "Re", "O", "O", "O", "O", "O", "O", "O", "O", "O", "O", "O", "O", "O", "O", "O", "Re", "Re", "Re", "Re", "Re", "O", "O", "O", "O", "O", "O", "O", "O", "O", "O", "O", "O", "O", "O", "O", "Re", "Re", "Re", "Re", "Re", "O", "O", "O", "O", "O", "O", "O", "O", "O", "O", "O", "O", "O", "O", "O", "Re", "Re", "Re", "Re", "Re", "O", "O", "O", "O", "O", "O", "O", "O", "O", "O", "Rh", "Rh", "Rh", "Rh", "Rh", "Rh", "Rh", "Rh", "Rh", "Rh", "Rh", "Rh", "Rh", "Rh", "Rh", "Rh", "Rh", "Rh", "Rh", "Rh", "Rh", "Rh", "Rh", "Rh", "Rh", "Rh", "Rh", "Rh", "Rh", "Rh", "Rh", "Rh", "Rh", "Rh", "Rh", "Rh", "Rh", "Rh", "Rh", "Rh", "Rh", "Rh", "Rh", "Rh", "Rh", "Rh", "Rh", "Rh", "Rh", "Rh", "Rh", "Rh", "Rh", "Rh", "Rh", "Rh", "Rh", "Rh", "Rh", "Rh", "Rh", "Rh", "Rh", "Rh"], "positions_angstrom": [[-0.023, -14.96, 5.5], [-0.023, -11.22, 5.5], [-0.023, -7.48, 5.5], [-0.023, -3.739, 5.5], [-0.023, -18.7, 5.5], [-5.28, -14.964, 7.196], [-5.28, -11.224, 7.196], [-5.28, -7.484, 7.196], [-5.28, -3.743, 7.196], [-5.28, -0.003, 7.196], [-5.279, -13.092, 7.261], [-5.279, -9.351, 7.261], [-5.279, -5.611, 7.261], [-5.279, -1.871, 7.261], [-5.279, -16.832, 7.261], [-3.839, -14.961, 8.269], [-3.839, -11.221, 8.269], [-3.839, -7.48, 8.269], [-3.839, -3.74, 8.269], [-3.839, -18.701, 8.269], [-1.383, -14.961, 8.324], [-1.383, -11.221, 8.324], [-1.383, -7.48, 8.324], [-1.383, -3.74, 8.324], [-1.383, -18.701, 8.324], [-2.642, -14.961, 9.772], [-2.642, -11.221, 9.772], [-2.642, -7.48, 9.772], [-2.642, -3.74, 9.772], [-2.642, -18.701, 9.772], [-2.646, -13.091, 9.753], [-2.646, -9.35, 9.753], [-2.646, -5.61, 9.753], [-2.646, -1.87, 9.753], [-2.646, -16.831, 9.753], [-1.322, -14.961, 11.059], [-1.322, -11.221, 11.059], [-1.322, -7.481, 11.059], [-1.322, -3.74, 11.059], [-1.322, 0.0, 11.059], [-3.967, -14.961, 11.059], [-3.967, -11.221, 11.059], [-3.967, -7.481, 11.059], [-3.967, -3.74, 11.059], [-3.967, 0.0, 11.059], [-0.002, -14.964, 12.358], [0.002, -11.22, 12.359], [-0.01, -7.479, 12.366], [0.008, -3.744, 12.353], [0.001, -0.001, 12.361], [-5.291, -13.093, 12.384], [-5.302, -9.348, 12.395], [-5.282, -5.612, 12.373], [-5.268, -1.873, 12.391], [-5.308, -16.833, 12.38], [-3.942, -14.979, 13.709], [-3.942, -11.218, 13.712], [-4.04, -7.498, 13.835], [-4.044, -3.777, 13.813], [-4.018, -18.643, 13.807], [-1.243, -14.964, 13.82], [-1.236, -11.225, 13.824], [-1.311, -7.428, 13.792], [-1.345, -3.751, 13.698], [-1.277, -18.749, 13.803], [-2.675, -14.972, 14.951], [-2.666, -11.224, 14.948], [-2.672, -7.486, 14.969], [-2.602, -3.745, 14.939], [-2.643, -18.71, 14.949], [-2.604, -13.096, 15.04], [-2.583, -9.341, 15.011], [-2.678, -5.61, 15.065], [-2.725, -1.88, 14.969], [-2.575, -16.849, 15.04], [-3.385, -15.003, 16.584], [-3.326, -11.169, 16.601], [-2.923, -7.474, 16.808], [-1.864, -3.687, 16.557], [-2.601, -0.09, 16.781], [-4.627, -13.036, 18.567], [-3.29, -29.416, 18.512], [-4.642, -17.699, 18.57], [-3.292, -15.357, 18.505], [-7.236, -13.036, 18.569], [-5.935, -29.408, 18.559], [-4.593, -22.387, 18.55], [-3.295, -20.016, 18.488], [-7.276, -17.7, 18.493], [-5.936, -15.37, 18.561], [-4.623, -27.073, 18.541], [-3.265, -24.73, 18.494], [-7.235, -22.383, 18.501], [-5.905, -20.051, 18.566], [-7.236, -27.062, 18.482], [-5.894, -24.715, 18.562], [-5.932, -13.826, 20.716], [-4.612, -30.185, 20.713], [-5.931, -18.497, 20.712], [-4.604, -16.162, 20.703], [-3.285, -13.832, 20.716], [-7.255, -30.188, 20.713], [-5.922, -23.173, 20.702], [-4.586, -20.829, 20.676], [-3.284, -18.501, 20.72], [-7.256, -16.182, 20.664], [-5.94, -27.828, 20.654], [-4.601, -25.513, 20.714], [-3.275, -23.2, 20.662], [-7.244, -20.85, 20.694], [-3.288, -27.869, 20.684], [-7.247, -25.514, 20.713], [-7.25, -14.617, 22.856], [-5.927, -12.279, 22.856], [-7.25, -19.292, 22.856], [-5.927, -16.954, 22.856], [-4.605, -14.617, 22.856], [-3.282, -12.279, 22.856], [-7.25, -23.968, 22.856], [-5.927, -21.63, 22.856], [-4.605, -19.292, 22.856], [-3.282, -16.954, 22.856], [-7.25, -28.643, 22.856], [-5.927, -26.305, 22.856], [-4.605, -23.968, 22.856], [-3.282, -21.63, 22.856], [-4.605, -28.643, 22.856], [-3.282, -26.305, 22.856], [-4.605, -13.058, 25.043], [-3.282, -29.422, 25.043], [-4.605, -17.734, 25.043], [-3.282, -15.396, 25.043], [-7.25, -13.058, 25.043], [-5.927, -29.422, 25.043], [-4.605, -22.409, 25.043], [-3.282, -20.071, 25.043], [-7.25, -17.734, 25.043], [-5.927, -15.396, 25.043], [-4.605, -27.085, 25.043], [-3.282, -24.747, 25.043], [-7.25, -22.409, 25.043], [-5.927, -20.071, 25.043], [-7.25, -27.085, 25.043], [-5.927, -24.747, 25.043]]}, "notes_on_the_results": {"warnings": ["The film wasn't laid on the reconstruction whose surface energy is given, but on a costlier one. On the lower one its height, its structure and any barrier could differ a good deal."], "why_null": "Values of work_of_adhesion_J_per_m2, work_to_part_J_per_m2, work_to_part_before_sides_relax_J_per_m2, work_to_part_by_PET_MAD_J_per_m2, given_back_as_sides_relax_J_per_m2 and contact_angle_degrees that aren't known to be sound are left out."}, "run_times": ["search of a film's placings with PET-MAD (144 atoms): 135 s on 16 vCPUs (Intel Xeon).", "r²SCAN+rVV10 relaxation of a slab, 5 runs (64 to 144 atoms): 74 to 989 s each on 16 vCPUs (AMD EPYC)."]}